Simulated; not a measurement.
{"formula": "In2O3", "crystal": "In2O3", "space_group": "Ia-3", "property": "how much a point defect lowers the lattice thermal conductivity", "of": {"defect": "Al on In's site", "site": "8a (0, 0, 0)", "charge": 0, "unpaired_electrons": 0, "guest's_distance_from_that_site_in_r²SCAN_Å": 0.0, "masses_amu": {"Al": 27.0, "In": 114.8}, "1e20_per_cm3_as_percent_of_the_atoms": 0.13}, "series": ["Defects on In's site in In2O3, at a charge of 0, as scatterers of heat", "Al on In's site in In2O3, at each charge, as a scatterer of heat", "Al on In's site in different crystals, at a charge of 0, as a scatterer of heat"], "method": {"programs": "VASP 6.6.1 for the forces, phono3py 4.13 for three-phonon scattering and the Boltzmann equation, FourPhonon 1.3 for four-phonon scattering, and our own scripts for the sum over the three lowest branches, isotope scattering (by Tamura's formula), relaxations, force constants and T-matrix", "steps": ["The defect's spin and starting structure were taken from a separate search of ours in VASP, among several structures. By that search's energies in r²SCAN, set against HSE06's band edges, this is its stable charge for Fermi levels from 0.55 to 2.61 eV above the valence-band top, in a gap of 2.61 eV.", "It was relaxed in r²SCAN in supercells of 80 and 160 sites, and from r²SCAN's structure in HSE06 and in PBEsol in 80, each at that method's own lattice constants. Its distances and stretching constants are given for the large supercell in r²SCAN, and for the small one in the other two.", "In each of those, force constants were calculated for the guest and its first neighbours, and for any far-moved or spin-bearing atoms and their neighbours, by moves of ±0.02 Å, with symmetry used for equivalent atoms. In r²SCAN's small supercell that was done for the nearest 13 atoms, out to about the second neighbours, and every method takes the outer ones' part from there. HSE06 and PBEsol take the change from the small supercell to the large one from r²SCAN. Further out, to about 9 Å, the change in the force constants comes from the defect's strain and the pure crystal's third-order constants.", "Each phonon's rate of scattering is the T-matrix's, which holds to all orders for one defect in an endless crystal (after Mingo and others, 2010). It's averaged over the defect's orientations, multiplied by the concentration, and added to the phonon's other rates. A rate that is given for a frequency is a weighted mean over the phonons within about 12% of it, each scaled to it as the fourth power (or within about 20% and as the square, for the pure crystal's). So near a sharp resonance it can be far from the rate at that very frequency. Mass and bonds interfere, so their separate parts don't add up to the whole. A resonance here is a frequency at which one scattering channel's phase shift rises through an odd multiple of π/2, where that channel scatters as strongly as it can. It may be sharp or very broad, and is counted only if the shift goes on by at least 0.1π before it falls back. The shifts are found with the crystal's spectrum smoothed over about 0.2% of its highest frequency, so a resonance that needs a sharper feature of that spectrum, such as a flat band's edge, isn't counted. In 200 tests on coarser grids of frequencies and wavevectors, 96% gave the same result within 3%. In the others the lowest resonance moved by up to 60%, or was found on only one grid.", "The pure crystal was relaxed in each method, at 0 K and with no thermal expansion. HSE06's was relaxed in r²SCAN with the hybrid's change in the forces and stress added, as found in a supercell of 80 atoms.", "Its harmonic force constants come from moving each atom by ±0.02 Å, in r²SCAN in a supercell of 160 atoms. HSE06's and PBEsol's are those, plus the method's own difference from r²SCAN in 80 atoms. Each supercell has one k-point, away from Γ, and a cutoff of 420 eV. The dipoles' long-range part has VASP's Born charges in PBEsol, and the electronic permittivity in r²SCAN from our DFT code. It's multiplied by 1.06 in HSE06 and 0.88 in PBEsol, as fitted to their distant force constants.", "Its third- and fourth-order constants were fitted to the forces in small, randomly shaken supercells, in r²SCAN and in PBEsol. HSE06 has no fit of its own. It takes r²SCAN's, with the third order multiplied by 1.03, the ratio of the two methods' cubic forces in one shaken supercell.", "The conductivity is the lattice's alone, with three-phonon, four-phonon and natural isotope scattering, and is a mean over directions unless one is named. Relaxation times were summed over a mesh of 343 wavevectors, except in the three lowest branches, which our own script summed over 6,000 distinct ones that crowd towards Γ. There the three- and four-phonon rates are interpolated, with the three-phonon ones near Γ calculated on meshes two and four times as fine. For longer waves than were calculated, both are taken to fall as the square of the frequency. What the full solution of the Boltzmann equation adds to the relaxation times' result was taken from a mesh of 125 wavevectors, and the tunnelling between branches was added."], "known_error": "This method missed our pass mark against measurements at 300 K. For 11 impurities that give few free carriers, r²SCAN's added thermal resistivity is typically off by a factor of 1.6, either way, where the mark was 1.5. The worst three are off by 2.5 to 3, and the conductivity itself typically by 22%. Of 21 pairs of their samples that differ clearly, 15 are in the right order. A twelfth impurity gave no result. No oxide is in that check. The change in the force constants is cut off beyond the nearest atoms, in every method alike. Against r²SCAN's own forces for a frozen sound wave, on ten dopants, that put the bonds' part of the scattering off by about 10% in the middle of the acoustic band, and by a typical factor of 1.5 (2.7 at worst) at the lowest frequencies tested, either way. Against published calculations of 12 defects, r²SCAN's added resistivity is within 40% for nine. For three shallow dopants it's about two to four times smaller than theirs, which we haven't explained."}, "results": {"r²SCAN": {"mean_conductivity_at_300_K_W_per_m_K": {"pure": 12.9, "1e17 per cm³": 12.9, "1e18 per cm³": 12.9, "1e19 per cm³": 12.8, "1e20 per cm³": 12.1, "1e21 per cm³": 8.99}, "defects_per_cm3_that_lower_it_by": {"a tenth": 1.9e+20, "half": "over 1e21"}, "with_1e20_defects_per_cm3": {"fall_at_300_K_percent": 5.9, "added_thermal_resistivity_at_300_K_m_K_per_kW": 4.9, "conductivity_at_300_K_with_part_of_the_scattering_W_per_m_K": {"the change of mass alone": 12.3, "the change of the bonds alone": 12.5}, "other_conductivities_W_per_m_K": {"at 200 K": {"pure": 22.4, "with_defects": 20.1}, "at 400 K": {"pure": 9.29, "with_defects": 8.91}, "at 600 K": {"pure": 6.12, "with_defects": 5.97}, "with boundaries that limit free paths to 20 nm, at 300 K": {"pure": 3.85, "with_defects": 3.64}, "with boundaries that limit free paths to 100 nm, at 300 K": {"pure": 6.41, "with_defects": 5.98}, "with boundaries that limit free paths to 1000 nm, at 300 K": {"pure": 10.1, "with_defects": 9.47}}, "below_which_half_of_the_heat_is_carried_by_relaxation_times_at_300_K": {"frequency_THz": {"pure": 1.6}, "free_path_nm": {"pure": 140}}, "mean_scattering_rates_of_phonons_at_300_K_per_ns": {"0.5 THz": {"by_the_defects": 0.014, "by_their_mass_alone": 0.0089, "by_their_bonds_alone": 0.0049, "in_the_pure_crystal": 4.0}, "1 THz": {"by_the_defects": 0.22, "by_their_mass_alone": 0.13, "by_their_bonds_alone": 0.071, "in_the_pure_crystal": 14}, "1.5 THz": {"by_the_defects": 1.1, "by_their_mass_alone": 0.64, "by_their_bonds_alone": 0.38, "in_the_pure_crystal": 30}, "2 THz": {"by_the_defects": 3.7, "by_their_mass_alone": 2.0, "by_their_bonds_alone": 1.4, "in_the_pure_crystal": 52}, "3 THz": {"by_the_defects": 29, "by_their_mass_alone": 16, "by_their_bonds_alone": 15, "in_the_pure_crystal": 110}, "4 THz": {"by_the_defects": 34, "by_their_mass_alone": 28, "by_their_bonds_alone": 15, "in_the_pure_crystal": 190}}}, "lowest_resonance": {"frequency_THz": 4.8}, "the_guest's_neighbours": [{"to": "6 O", "distance_Å": 1.99, "stretching_constant_eV_per_Å2": 1.0}], "In's_neighbours_in_the_pure_crystal": [{"to": "6 O", "distance_Å": 2.19, "stretching_constant_eV_per_Å2": 4.3}], "principal_stiffnesses_against_moving_that_atom_alone_eV_per_Å2": {"Al": [10.7, 13.5, 13.5], "In in the pure crystal": [10.5, 19.1, 19.1]}}, "HSE06": {"mean_conductivity_at_300_K_W_per_m_K": {"pure": 12.3, "1e17 per cm³": 12.3, "1e18 per cm³": 12.3, "1e19 per cm³": 12.2, "1e20 per cm³": 11.7, "1e21 per cm³": 8.89}, "defects_per_cm3_that_lower_it_by": {"a tenth": 2.2e+20, "half": "over 1e21"}, "with_1e20_defects_per_cm3": {"fall_at_300_K_percent": 5.1, "added_thermal_resistivity_at_300_K_m_K_per_kW": 4.4, "conductivity_at_300_K_with_part_of_the_scattering_W_per_m_K": {"the change of mass alone": 11.8, "the change of the bonds alone": 12.0}, "other_conductivities_W_per_m_K": {"at 200 K": {"pure": 21.1, "with_defects": 19.3}, "at 400 K": {"pure": 8.93, "with_defects": 8.61}, "at 600 K": {"pure": 5.99, "with_defects": 5.86}, "with boundaries that limit free paths to 20 nm, at 300 K": {"pure": 3.85, "with_defects": 3.66}, "with boundaries that limit free paths to 100 nm, at 300 K": {"pure": 6.29, "with_defects": 5.92}, "with boundaries that limit free paths to 1000 nm, at 300 K": {"pure": 9.77, "with_defects": 9.21}}, "below_which_half_of_the_heat_is_carried_by_relaxation_times_at_300_K": {"frequency_THz": {"pure": 1.6}, "free_path_nm": {"pure": 130}}, "mean_scattering_rates_of_phonons_at_300_K_per_ns": {"0.5 THz": {"by_the_defects": 0.012, "by_their_mass_alone": 0.0084, "by_their_bonds_alone": 0.0039, "in_the_pure_crystal": 4.2}, "1 THz": {"by_the_defects": 0.19, "by_their_mass_alone": 0.13, "by_their_bonds_alone": 0.059, "in_the_pure_crystal": 14}, "1.5 THz": {"by_the_defects": 0.99, "by_their_mass_alone": 0.6, "by_their_bonds_alone": 0.33, "in_the_pure_crystal": 32}, "2 THz": {"by_the_defects": 3.2, "by_their_mass_alone": 1.9, "by_their_bonds_alone": 1.2, "in_the_pure_crystal": 55}, "3 THz": {"by_the_defects": 26, "by_their_mass_alone": 15, "by_their_bonds_alone": 13, "in_the_pure_crystal": 120}, "4 THz": {"by_the_defects": 32, "by_their_mass_alone": 26, "by_their_bonds_alone": 18, "in_the_pure_crystal": 210}}}, "lowest_resonance": {"frequency_THz": 4.8}, "the_guest's_neighbours": [{"to": "6 O", "distance_Å": 1.99, "stretching_constant_eV_per_Å2": 0.6}], "In's_neighbours_in_the_pure_crystal": [{"to": "6 O", "distance_Å": 2.18, "stretching_constant_eV_per_Å2": 4.2}], "principal_stiffnesses_against_moving_that_atom_alone_eV_per_Å2": {"Al": [10.5, 13.2, 13.2], "In in the pure crystal": [10.6, 19.2, 19.2]}}, "PBEsol": {"mean_conductivity_at_300_K_W_per_m_K": {"pure": 12.2, "1e17 per cm³": 12.2, "1e18 per cm³": 12.2, "1e19 per cm³": 12.1, "1e20 per cm³": 11.5, "1e21 per cm³": 8.59}, "defects_per_cm3_that_lower_it_by": {"a tenth": 1.9e+20, "half": "over 1e21"}, "with_1e20_defects_per_cm3": {"fall_at_300_K_percent": 5.8, "added_thermal_resistivity_at_300_K_m_K_per_kW": 5.0, "conductivity_at_300_K_with_part_of_the_scattering_W_per_m_K": {"the change of mass alone": 11.7, "the change of the bonds alone": 11.9}, "other_conductivities_W_per_m_K": {"at 200 K": {"pure": 21.1, "with_defects": 19.1}, "at 400 K": {"pure": 8.81, "with_defects": 8.45}, "at 600 K": {"pure": 5.85, "with_defects": 5.71}, "with boundaries that limit free paths to 20 nm, at 300 K": {"pure": 3.67, "with_defects": 3.47}, "with boundaries that limit free paths to 100 nm, at 300 K": {"pure": 6.1, "with_defects": 5.7}, "with boundaries that limit free paths to 1000 nm, at 300 K": {"pure": 9.62, "with_defects": 9.0}}, "below_which_half_of_the_heat_is_carried_by_relaxation_times_at_300_K": {"frequency_THz": {"pure": 1.5}, "free_path_nm": {"pure": 130}}, "mean_scattering_rates_of_phonons_at_300_K_per_ns": {"0.5 THz": {"by_the_defects": 0.015, "by_their_mass_alone": 0.0097, "by_their_bonds_alone": 0.005, "in_the_pure_crystal": 4.2}, "1 THz": {"by_the_defects": 0.23, "by_their_mass_alone": 0.15, "by_their_bonds_alone": 0.073, "in_the_pure_crystal": 14}, "1.5 THz": {"by_the_defects": 1.2, "by_their_mass_alone": 0.7, "by_their_bonds_alone": 0.38, "in_the_pure_crystal": 31}, "2 THz": {"by_the_defects": 4.0, "by_their_mass_alone": 2.2, "by_their_bonds_alone": 1.5, "in_the_pure_crystal": 56}, "3 THz": {"by_the_defects": 27, "by_their_mass_alone": 16, "by_their_bonds_alone": 15, "in_the_pure_crystal": 120}, "4 THz": {"by_the_defects": 38, "by_their_mass_alone": 33, "by_their_bonds_alone": 12, "in_the_pure_crystal": 190}}}, "lowest_resonance": {"frequency_THz": 4.6}, "the_guest's_neighbours": [{"to": "6 O", "distance_Å": 1.99, "stretching_constant_eV_per_Å2": 1.2}], "In's_neighbours_in_the_pure_crystal": [{"to": "6 O", "distance_Å": 2.19, "stretching_constant_eV_per_Å2": 4.2}], "principal_stiffnesses_against_moving_that_atom_alone_eV_per_Å2": {"Al": [10.2, 13.0, 13.0], "In in the pure crystal": [9.8, 18.2, 18.2]}}}, "agreement": "At 300 K, 1e20 of these defects per cm³ lower the mean conductivity by 5.9% in r²SCAN, 5.1% in HSE06 and 5.8% in PBEsol. So the methods agree closely on the added resistivity, whose largest value is 1.14 times the smallest. Beside that of the In that it replaces, the guest's mean stiffness is 22% lower in r²SCAN, 25% lower in HSE06 and 22% lower in PBEsol. In every method the change of mass alone scatters more than that of the bonds. The lowest resonance is at 4.8 THz in r²SCAN, 4.8 THz in HSE06 and 4.6 THz in PBEsol.", "structure": {"host": {"cell_in_Å": {"r²SCAN": {"a": 10.176}, "HSE06": {"a": 10.151}, "PBEsol": {"a": 10.17}}, "sites_in_r²SCAN": [["In", "8a", 0.0, 0.0, 0.0], ["In", "24d", 0.2838, 0.0, 0.25], ["O", "48e", 0.0954, 0.1402, 0.6321]], "starting_structure": "a measured one from the Crystallography Open Database"}, "the_guest's_place_in_r²SCAN_as_fractions_of_the_cell": [0.0, 0.0, 0.0], "nearby_atoms_in_r²SCAN_in_Å_from_the_guest_with_x_along_a_and_y_in_the_plane_of_a_and_b": [["Al", 0.0, 0.0, 0.0], ["O", 0.82, -1.3, -1.27], ["O", -1.27, 0.82, -1.3], ["O", -1.3, -1.27, 0.82], ["O", -0.82, 1.3, 1.27], ["O", 1.27, -0.82, 1.3], ["O", 1.3, 1.27, -0.82], ["In", 2.15, 0.03, -2.49], ["In", -2.15, -0.03, 2.49], ["In", -2.49, 2.15, 0.03], ["In", 2.49, -2.15, -0.03], ["In", 0.03, -2.49, 2.15], ["In", -0.03, 2.49, -2.15]]}, "notes": {"on all the methods": ["These values are for this defect alone, spread at random, with no clusters or precipitates. The higher concentrations may be far more than the crystal can dissolve.", "Spin–orbit coupling is left out.", "In r²SCAN, the added resistivity at 1e20 per cm³ changes by 2.9% without the finest mesh of wavevectors, by relaxation times, and by 0.47% if the second neighbours' own force constants come from the strain alone.", "The pure crystal's own force constants and scattering rates were calculated once beforehand, in 3,267 core-hours, which the runs below leave out."]}, "run_times": ["r²SCAN relaxation in VASP (80 atoms): 372 s on 16 vCPUs (Intel Xeon).", "r²SCAN force constants in VASP (80 atoms): 2,144 s on 16 vCPUs (Intel Xeon).", "the change in the force constants, and the supercell's stability, 4 runs: 2 to 3 s each on 4 vCPUs (AMD EPYC, Intel Xeon).", "r²SCAN relaxation in VASP (160 atoms): 1,693 s on 32 vCPUs (AMD EPYC).", "r²SCAN force constants in VASP, 2 runs (160 atoms): 2,147 to 2,579 s each on 32 vCPUs (Intel Xeon).", "the T-matrix, and the Boltzmann equation in phono3py, 3 runs: 252 to 413 s each on 16 vCPUs (AMD EPYC, Intel Xeon).", "the scattering's phase shifts, for any resonances, 3 runs: 68 to 81 s each on 16 vCPUs (AMD EPYC, Intel Xeon).", "HSE06 relaxation in VASP (80 atoms): 865 s on 32 vCPUs (Intel Xeon).", "HSE06 force constants in VASP, 2 runs (80 atoms): 1,647 to 1,873 s each on 32 vCPUs (AMD EPYC).", "PBEsol relaxation in VASP (80 atoms): 178 s on 16 vCPUs (AMD EPYC).", "PBEsol force constants in VASP (80 atoms): 519 s on 16 vCPUs (AMD EPYC)."]}